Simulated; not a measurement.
{"formula": "NiTe2", "space_group": "P-3m1", "property": "relaxed structure and ground state", "method": {"name": "r²SCANh", "program": "dft", "in_general": "The crystal is relaxed with density functional theory in a plane-wave PAW code, using r²SCANh, a hybrid of r²SCAN with a tenth of exact exchange, with spin. DFT starts from a learned potential's guess (PET-MAD or PET-OMat) where that lies near the starting structure, and from the starting structure too where the guess goes far. A few collinear magnetic orders are tried wherever a moment survives, and the relaxation keeps the starting symmetry unless such an order lowers it. All this is at 0 K, for perfectly ordered crystals, without zero-point energy, spin–orbit coupling, a Hubbard U or long-range dispersion forces. Here r²SCAN relaxes each crystal first and searches its magnetic orders. r²SCANh then relaxes it again on a coarser k-mesh, and its energy is corrected to the usual mesh by the change that r²SCAN shows between the two. That leaves an error of about 2 meV per atom in an insulator, and up to 20 in a metal. Where both functionals give a crystal no moments and a gap of over 0.15 eV, and r²SCAN shows that the coarser mesh displaces its structure, that is corrected in the same way.", "caveats": ["Elemental Ni's magnetic order and energy are in doubt, since its d orbitals have several states. In our tests in HSE06, a ferromagnet of lower symmetry lay 0.05 eV per atom below the cubic one that was compared."]}, "notes": ["r²SCANh began from r²SCAN's result, and ran on a coarser k-mesh. Its energy is corrected to the usual mesh by the change that r²SCAN shows between the two, which in a metal leaves it uncertain by 5 to 20 meV per atom.", "Elemental Ni's magnetic order and energy are in doubt, since its d orbitals have several states. In our tests in HSE06, a ferromagnet of lower symmetry lay 0.05 eV per atom below the cubic one that was compared."], "values": {"volume_Å3_per_atom": 23.17, "density_g_per_cm3": 7.5, "formation_energy_eV_per_atom": -0.249, "band_gap_eV": 0.0, "magnetic_order": "ferromagnetic", "net_spin_moment_μB_per_formula_unit": 0.35, "largest_atomic_spin_moment_μB": 0.5}, "structure": {"cell": {"a": 3.861, "c": 5.385}, "sites": [["Ni", "1a", 0, 0, 0], ["Te", "2d", "1/3", "2/3", 0.2421]], "relaxed_in": "r²SCANh", "starting_structure": "a measured one from the Crystallography Open Database", "before_relaxation": {"space_group": "P-3m1", "cell": {"a": 3.869, "c": 5.308}, "sites": [["Ni", "1a", 0, 0, 0], ["Te", "2d", "1/3", "2/3", 0.25]]}}, "measured": ["Measured at an unlisted temperature: a = 3.869 Å and c = 5.308 Å (Tengner, Zeitschrift für anorganische und allgemeine Chemie 239, 126, 1938; COD 1539163). Cells that old were often given in kX units, and so may be 0.2% too short. The relaxed volume is 1.0% larger. In the measured cell, the relaxed fractional coordinates put every atom within 0.05 Å of its measured place."], "notes_on_the_results": {"notes": ["Relaxed NiTe₂: space group P-3m1, 3 atoms in the primitive cell, 23.17 Å³ per atom, 7.50 g/cm³", "Neighbours: Ni has 6 Te at 2.58 Å [NiTe₆ octahedron, angles 83 to 97°]. Te has 3 Ni at 2.58 Å. The shortest Ni–Ni distance is 3.86 Å.", "The strongest bonds, judged by their lengths, form layers, and the shortest contact between those is Te–Te at 3.56 Å.", "Formation energy: −0.249 eV per atom, from ferromagnetic fcc Ni (space group Fm-3m) and trigonal Te (space group P3_121).", "Magnetism: ferromagnetic, with a net moment of 0.35 μB per formula unit (μ₀M = 0.058 T). The moments within atomic spheres, whose radii are about 0.4 of each atom's shortest bond and so grow with it, are Ni 0.50, Te −0.04 μB. r²SCAN gives smaller moments or none. These came from a start with parallel high spins in r²SCANh, which ended 16 meV per atom below its run from r²SCAN's state, before any atom moved. Opposed spins of that size weren't tried, so they may lie lower.", "r²SCAN had relaxed the crystal to 23.39 Å³ per atom.", "Band gap (r²SCANh): none, so it is a metal. The run keeps the crystal's symmetry, so it would miss a gap that needs orbitals or charges to order."]}, "run_times": {"this_calculation": ["r²SCAN single point, 13 runs: from 4 s (3 atoms, 576 k-points, light settings) to 32 s (3 atoms, 3,757 k-points, spin-polarised) on 4 vCPUs, summing to 2.3 min.", "r²SCAN relaxation (3 atoms, 700 k-points, 7 steps): 10 s on 4 vCPUs (AMD EPYC).", "r²SCAN relaxation, 3 runs (3 atoms, 3,468 k-points, 6 steps): from 10 s to 42 s (spin-polarised) on 16 vCPUs, summing to 83 s.", "r²SCAN+U single point, 18 runs: from 4 s (3 atoms, 100 k-points, spin-polarised, light settings) to 24 s (3 atoms, 3,468 k-points, spin-polarised) on 4 vCPUs (AMD EPYC), summing to 3.0 min.", "r²SCAN+U single point, 4 runs (spin-polarised): from 9 s (12 atoms, 144 k-points, light settings) to 19 s (6 atoms, 1,800 k-points) on 16 vCPUs (AMD EPYC), summing to 46 s.", "r²SCAN+U search for the lowest filling of the orbitals (3 atoms, 36 k-points, spin-polarised, light settings): 11 s on 4 vCPUs (AMD EPYC).", "r²SCANh single point, 4 runs (3 atoms, 384 k-points): from 39 s to 89 s (spin-polarised) on 16 vCPUs (AMD EPYC), summing to 3.7 min.", "PBEsol+U single point (3 atoms, 36 k-points, spin-polarised): 4 s on 4 vCPUs (AMD EPYC).", "r²SCANh relaxation (3 atoms, 384 k-points, spin-polarised, 6 steps): 4.5 min on 16 vCPUs (AMD EPYC).", "Together these used 3.1 vCPU-hours."]}}